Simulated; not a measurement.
{"material": "amorphous Mg₀.₆Ga₀.₄O₁.₂ on 4H-SiC", "family": "amorphous insulators on GaN and silicon carbide", "design": {"channel": "4H-SiC", "host": "Mg", "guest": "Ga", "share": 0.4, "nitrogen": 0}, "what": "one cell of amorphous Mg₀.₆Ga₀.₄O₁.₂", "formula": "Ga24Mg36O72", "method": "Quenched from the melt with the learned potential PET-MAD, which also gave the vibrations, and relaxed with its cell in r²SCAN (our DFT code). The gap with vibrations is from one snapshot, so its difference from the gap at rest is noisy. A gap is at Γ. It passes over one filled level for every 20 anions, and up to as many empty ones that are spread over fewer than ten atoms. The optical permittivity is from r²SCAN in VASP.", "check_against_measurements": {"summary": "Barriers for holes were compared with 18 photoemission values from three groups, mostly of simple oxides on GaN. A change of insulator within one group's values was 0.63 eV off, against 1.03 eV for predicting no change, but among the metal oxides alone it was hardly better than predicting no change. Barriers for electrons failed the same check (1.6 eV off, no better than no change), and oxynitrides, the interface's own dipole and the other properties are unchecked.", "properties": {"barrier for holes": {"bar": "missed, with an error in a change of 0.63 eV, where 0.5 was allowed and predicting no change gives 1.03", "least_change_taken_as_resolved": "0.65 eV"}}, "failed": {"barrier for electrons": "an error in a change of 1.63 eV, against a bar of 0.50 and 1.60 for predicting no change"}}, "known_limit": "Against 12 measured cases on GaN and SiC, ten of this method's conduction edges were within about 0.8 eV, as often high as low. MgO's was about 3 eV too low, and that of an oxide of Al and Ti 1.5 eV too high. So a change in the barrier for electrons between insulators was no better than predicting none.", "caveats": ["By our own rule, a cell is partly crystallised if its cations' strongest Bragg peak is over half a perfect crystal's. Glassy ones have 0.15 to 0.4 of it, and some lie between.", "The hybrid's gaps of these glasses can miss those of real films by about 2 eV either way. Silica's is 9.9 eV against a measured 8.9 (Afanas'ev and Stesmans, 2000), and MgO's barriers on GaN are 2.3 eV for holes and 0.1 for electrons, against a measured 1.2 and 2.8 (Supardan and colleagues, 2019)."], "quench_ps": 14.4, "partly_crystallised": false, "density_g_cm3": 3.89, "optical_permittivity_zz": 3.087, "gap_ev": {"r2scan": 3.127, "hse06": 4.201, "dielectric_dependent_pbe0": 5.644, "dielectric_dependent_pbe0_with_vibrations": 5.353}, "cations": {"Ga": {"anions_around": 4.167, "median_bond_angstrom": 1.861}, "Mg": {"anions_around": 4.778, "median_bond_angstrom": 2.036}}, "largest_force_left_ev_angstrom": 0.425, "structure_from_learned_potential": {"lattice_angstrom": [[11.843, 0.0, 0.0], [0.0, 11.843, 0.0], [0.0, 0.0, 11.843]], "sites_fractional": [["Mg", 0.084, 0.0466, 0.7806], ["O", 0.27, 0.7881, 0.0832], ["Mg", 0.3358, 0.1896, 0.6538], ["Mg", 0.336, 0.7113, 0.7352], ["O", 0.4044, 0.6808, 0.9077], ["O", 0.6139, 0.794, 0.9385], ["Ga", 0.4683, 0.821, 0.9004], ["O", 0.1237, 0.7937, 0.9119], ["O", 0.978, 0.566, 0.442], ["O", 0.9042, 0.0471, 0.8317], ["Mg", 0.8827, 0.744, 0.125], ["Mg", 0.045, 0.2134, 0.0875], ["Ga", 0.5941, 0.1521, 0.7153], ["O", 0.112, 0.8995, 0.2256], ["O", 0.257, 0.3676, 0.839], ["O", 0.1744, 0.3899, 0.4075], ["Mg", 0.5572, 0.0202, 0.497], ["Ga", 0.0692, 0.6841, 0.8128], ["O", 0.8858, 0.1321, 0.6117], ["O", 0.5114, 0.0986, 0.3599], ["Mg", 0.6478, 0.8032, 0.5886], ["Mg", 0.1191, 0.5612, 0.1345], ["Mg", 0.824, 0.6335, 0.4056], ["O", 0.5171, 0.8603, 0.5052], ["Mg", 0.1891, 0.2153, 0.8786], ["Mg", 0.0503, 0.7433, 0.2934], ["Ga", 0.6158, 0.1774, 0.2764], ["O", 0.647, 0.0868, 0.1451], ["O", 0.7924, 0.6284, 0.8028], ["O", 0.5913, 0.6581, 0.6446], ["Mg", 0.8013, 0.0139, 0.6991], ["Mg", 0.1349, 0.4674, 0.7764], ["O", 0.8855, 0.7563, 0.2966], ["O", 0.4132, 0.8617, 0.7608], ["Mg", 0.4083, 0.3404, 0.2943], ["O", 0.8779, 0.3399, 0.4492], ["O", 0.5692, 0.6075, 0.1106], ["O", 0.2139, 0.6178, 0.7837], ["O", 0.0099, 0.4636, 0.2147], ["Mg", 0.7623, 0.2112, 0.5329], ["O", 0.7579, 0.8546, 0.7057], ["O", 0.0944, 0.0945, 0.9621], ["O", 0.483, 0.2638, 0.6984], ["O", 0.3363, 0.7702, 0.3368], ["O", 0.6459, 0.2569, 0.9825], ["Mg", 0.9908, 0.0155, 0.2265], ["Ga", 0.8272, 0.8708, 0.3883], ["Mg", 0.7313, 0.7729, 0.8382], ["O", 0.9288, 0.9927, 0.3919], ["O", 0.8029, 0.5521, 0.5877], ["Mg", 0.2884, 0.1586, 0.1229], ["Ga", 0.691, 0.5537, 0.7043], ["Ga", 0.2951, 0.4181, 0.514], ["O", 0.0433, 0.7009, 0.1294], ["Ga", 0.2212, 0.8869, 0.3348], ["Ga", 0.9921, 0.0584, 0.5253], ["Mg", 0.5812, 0.5348, 0.2558], ["O", 0.2702, 0.7776, 0.5997], ["O", 0.25, 0.5405, 0.0411], ["Mg", 0.8738, 0.5229, 0.9145], ["O", 0.789, 0.7691, 0.5003], ["Mg", 0.1526, 0.2349, 0.3572], ["O", 0.0853, 0.18, 0.4947], ["O", 0.6832, 0.9216, 0.3483], ["O", 0.7465, 0.5228, 0.3031], ["Ga", 0.6606, 0.9411, 0.1983], ["Ga", 0.3788, 0.8899, 0.1192], ["O", 0.3184, 0.0051, 0.201], ["O", 0.6212, 0.4439, 0.7905], ["O", 0.7407, 0.8319, 0.1219], ["Ga", 0.9191, 0.4566, 0.5433], ["Ga", 0.0805, 0.4956, 0.3512], ["O", 0.4054, 0.4936, 0.2227], ["Ga", 0.6211, 0.7434, 0.0846], ["Ga", 0.3629, 0.0829, 0.3307], ["O", 0.0678, 0.9784, 0.6325], ["O", 0.043, 0.177, 0.2507], ["O", 0.4331, 0.4748, 0.6358], ["O", 0.3237, 0.5661, 0.4694], ["O", 0.4317, 0.1961, 0.0718], ["O", 0.9634, 0.9003, 0.0658], ["Mg", 0.8994, 0.2177, 0.7796], ["Mg", 0.2277, 0.695, 0.4655], ["O", 0.0112, 0.7325, 0.6815], ["Mg", 0.5092, 0.7986, 0.353], ["O", 0.1955, 0.2791, 0.0466], ["Ga", 0.951, 0.0254, 0.9765], ["Ga", 0.0912, 0.2744, 0.6177], ["O", 0.4371, 0.948, 0.9874], ["Mg", 0.2451, 0.6801, 0.9484], ["Mg", 0.3667, 0.9042, 0.5616], ["Mg", 0.7706, 0.2162, 0.0814], ["O", 0.8194, 0.33, 0.1904], ["Ga", 0.1102, 0.8293, 0.07], ["O", 0.8556, 0.3549, 0.8906], ["O", 0.0663, 0.2144, 0.7598], ["Ga", 0.851, 0.4819, 0.1835], ["Ga", 0.2816, 0.3975, 0.9886], ["O", 0.7437, 0.1918, 0.3594], ["Ga", 0.7059, 0.3322, 0.8597], ["Mg", 0.5351, 0.0983, 0.9965], ["Ga", 0.5178, 0.3559, 0.5727], ["O", 0.1166, 0.8074, 0.4308], ["O", 0.0266, 0.4142, 0.6457], ["O", 0.7296, 0.2209, 0.7522], ["O", 0.8363, 0.5837, 0.0692], ["Mg", 0.1087, 0.83, 0.5963], ["Mg", 0.4821, 0.6005, 0.5336], ["O", 0.2417, 0.3175, 0.6185], ["Mg", 0.4243, 0.5691, 0.0457], ["O", 0.5376, 0.069, 0.8321], ["O", 0.5232, 0.8463, 0.1844], ["O", 0.271, 0.0991, 0.7862], ["O", 0.4382, 0.4222, 0.9701], ["O", 0.298, 0.2149, 0.2833], ["Mg", 0.7254, 0.3677, 0.3673], ["O", 0.028, 0.5499, 0.8783], ["O", 0.5158, 0.6334, 0.3718], ["O", 0.6664, 0.0763, 0.5997], ["Ga", 0.4015, 0.0161, 0.7758], ["O", 0.2906, 0.9891, 0.4298], ["O", 0.5709, 0.3272, 0.2417], ["Ga", 0.3516, 0.6072, 0.3133], ["Mg", 0.8567, 0.714, 0.6478], ["Mg", 0.4425, 0.4105, 0.7958], ["O", 0.9007, 0.1208, 0.0894], ["O", 0.1784, 0.6102, 0.2986], ["Mg", 0.9007, 0.2424, 0.3112], ["Mg", 0.5257, 0.3253, 0.0703], ["O", 0.4232, 0.0521, 0.6175], ["O", 0.656, 0.3451, 0.5184], ["O", 0.4147, 0.3333, 0.4567]]}, "structure_after_r2scan": {"lattice_angstrom": [[12.081, 0.045, 0.115], [0.045, 11.37, -0.006], [0.115, -0.006, 11.499]], "sites_fractional": [["Mg", 0.0345, 0.968, 0.814], ["O", 0.2789, 0.7922, 0.0466], ["Mg", 0.3193, 0.228, 0.7638], ["Mg", 0.3447, 0.666, 0.6812], ["O", 0.4151, 0.6418, 0.8897], ["O", 0.6369, 0.7272, 0.8926], ["Ga", 0.4976, 0.7765, 0.8689], ["O", 0.1217, 0.8045, 0.8655], ["O", 0.9728, 0.5316, 0.4302], ["O", 0.8737, 0.9758, 0.8835], ["Mg", 0.8851, 0.7829, 0.1279], ["Mg", 0.0271, 0.2838, 0.1357], ["Ga", 0.5283, 0.1348, 0.6912], ["O", 0.1308, 0.9029, 0.2145], ["O", 0.2105, 0.3268, 0.8556], ["O", 0.1513, 0.3719, 0.4016], ["Mg", 0.621, 0.0371, 0.4315], ["Ga", 0.077, 0.6732, 0.7826], ["O", 0.872, 0.1374, 0.6326], ["O", 0.5093, 0.1111, 0.3406], ["Mg", 0.6522, 0.8341, 0.5925], ["Mg", 0.0791, 0.5738, 0.0531], ["Mg", 0.8337, 0.6273, 0.4292], ["O", 0.529, 0.8932, 0.4975], ["Mg", 0.1446, 0.1705, 0.9282], ["Mg", 0.0612, 0.7472, 0.2729], ["Ga", 0.6018, 0.1795, 0.2292], ["O", 0.6577, 0.068, 0.1147], ["O", 0.8345, 0.6775, 0.7994], ["O", 0.6152, 0.6787, 0.64], ["Mg", 0.7542, 0.0553, 0.7283], ["Mg", 0.138, 0.4445, 0.7641], ["O", 0.897, 0.7464, 0.2941], ["O", 0.4215, 0.8479, 0.7509], ["Mg", 0.4161, 0.3272, 0.2912], ["O", 0.848, 0.3168, 0.4613], ["O", 0.5725, 0.5595, 0.0887], ["O", 0.2174, 0.5974, 0.7619], ["O", 0.0112, 0.4716, 0.1791], ["Mg", 0.7411, 0.242, 0.5762], ["O", 0.7488, 0.8889, 0.7119], ["O", 0.0887, 0.0026, 0.9835], ["O", 0.4745, 0.2873, 0.7248], ["O", 0.3405, 0.7673, 0.3251], ["O", 0.6556, 0.2873, 0.9864], ["Mg", 0.0094, 0.0079, 0.2598], ["Ga", 0.828, 0.8689, 0.3753], ["Mg", 0.7669, 0.8347, 0.8701], ["O", 0.9108, 0.0046, 0.4018], ["O", 0.8115, 0.5389, 0.5924], ["Mg", 0.3177, 0.1572, 0.1022], ["Ga", 0.7232, 0.5997, 0.7135], ["Ga", 0.2672, 0.4022, 0.4993], ["O", 0.0384, 0.7348, 0.0931], ["Ga", 0.232, 0.8847, 0.3345], ["Ga", 0.9645, 0.0474, 0.547], ["Mg", 0.5848, 0.5317, 0.2565], ["O", 0.2718, 0.7855, 0.5866], ["O", 0.2354, 0.5444, 0.0255], ["Mg", 0.8796, 0.543, 0.8977], ["O", 0.7975, 0.7826, 0.506], ["Mg", 0.1492, 0.2069, 0.3628], ["O", 0.0886, 0.1393, 0.5103], ["O", 0.6905, 0.909, 0.3205], ["O", 0.7489, 0.5265, 0.3086], ["Ga", 0.6579, 0.9147, 0.163], ["Ga", 0.3965, 0.876, 0.1067], ["O", 0.3351, 0.0003, 0.184], ["O", 0.6433, 0.4925, 0.8096], ["O", 0.7372, 0.8074, 0.0688], ["Ga", 0.9186, 0.4315, 0.5455], ["Ga", 0.0812, 0.4907, 0.3255], ["O", 0.3942, 0.4916, 0.2202], ["Ga", 0.6768, 0.6585, 0.0313], ["Ga", 0.368, 0.0785, 0.3235], ["O", 0.9994, 0.9306, 0.6508], ["O", 0.0237, 0.1764, 0.266], ["O", 0.4428, 0.5161, 0.6539], ["O", 0.3038, 0.5568, 0.4776], ["O", 0.4751, 0.2109, 0.1163], ["O", 0.901, 0.9574, 0.1495], ["Mg", 0.9122, 0.2466, 0.7761], ["Mg", 0.1983, 0.6826, 0.4694], ["O", 0.0313, 0.6989, 0.6373], ["Mg", 0.5059, 0.8041, 0.3537], ["O", 0.1875, 0.2698, 0.0737], ["Ga", 0.9341, 0.0345, 0.017], ["Ga", 0.0988, 0.2327, 0.6374], ["O", 0.4661, 0.9089, 0.9662], ["Mg", 0.2559, 0.6824, 0.9127], ["Mg", 0.3816, 0.9189, 0.58], ["Mg", 0.8134, 0.2774, 0.0296], ["O", 0.8442, 0.3236, 0.1865], ["Ga", 0.1356, 0.8579, 0.0468], ["O", 0.8503, 0.3762, 0.8888], ["O", 0.0688, 0.1496, 0.7739], ["Ga", 0.8492, 0.4857, 0.1914], ["Ga", 0.2632, 0.3879, 0.9897], ["O", 0.7118, 0.1772, 0.345], ["Ga", 0.7021, 0.3523, 0.8463], ["Mg", 0.5691, 0.1348, 0.9887], ["Ga", 0.4891, 0.3686, 0.5874], ["O", 0.1123, 0.8215, 0.4224], ["O", 0.0022, 0.3647, 0.6672], ["O", 0.7367, 0.2324, 0.753], ["O", 0.8187, 0.582, 0.0596], ["Mg", 0.1191, 0.8395, 0.5916], ["Mg", 0.5403, 0.5865, 0.5325], ["O", 0.2253, 0.3268, 0.6362], ["Mg", 0.4021, 0.5652, 0.057], ["O", 0.5563, 0.069, 0.8334], ["O", 0.5238, 0.8332, 0.1839], ["O", 0.3138, 0.1123, 0.9124], ["O", 0.417, 0.4103, 0.969], ["O", 0.2933, 0.2108, 0.281], ["Mg", 0.7044, 0.3587, 0.373], ["O", 0.0375, 0.5498, 0.8848], ["O", 0.514, 0.6295, 0.374], ["O", 0.6408, 0.1004, 0.5901], ["Ga", 0.4063, 0.9984, 0.8385], ["O", 0.2968, 0.9909, 0.4326], ["O", 0.5824, 0.3538, 0.2503], ["Ga", 0.3517, 0.6035, 0.3254], ["Mg", 0.8846, 0.7899, 0.6536], ["Mg", 0.4773, 0.4871, 0.8208], ["O", 0.9543, 0.1949, 0.0042], ["O", 0.1702, 0.6171, 0.3032], ["Mg", 0.8712, 0.2039, 0.3281], ["Mg", 0.5388, 0.3698, 0.0758], ["O", 0.3834, 0.0724, 0.6827], ["O", 0.6275, 0.378, 0.527], ["O", 0.4011, 0.3335, 0.4633]]}, "run_times": ["r²SCAN and HSE06 on the channel's crystal in our DFT code (8 atoms): 8 s on 16 vCPUs (Intel Xeon).", "melt, quench and vibrations of the glass with PET-MAD, 6 runs (132 atoms): 2,598 to 3,046 s each on 4 vCPUs (AMD EPYC).", "r²SCAN relaxation of the glass in our DFT code, 6 runs (132 atoms): 172 to 951 s each on 16 vCPUs (AMD EPYC, Intel Xeon).", "levels of the glass in our DFT code, once with HSE06 and twice with dielectric-dependent PBE0, 6 runs (132 atoms): 370 to 1,791 s each on 16 vCPUs (AMD EPYC, Intel Xeon).", "melt and quench of the insulator on the channel with PET-MAD, 10 runs (301 atoms): 788 to 1,693 s each on 16 vCPUs (AMD EPYC, Intel Xeon).", "r²SCAN relaxation of the stack in our DFT code, 10 runs (397 atoms): 201 to 540 s each on 16 vCPUs (AMD EPYC, Intel Xeon)."]}